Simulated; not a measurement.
{"property": "cleavage", "host": "TiN", "host_structure": "rock-salt", "plane": "(1 0 0)", "series": ["The cleavage of rock-salt TiN", "The cleavage of rock-salt crystals on (1 0 0)"], "definition": "The work of separation is the energy to part the crystal at a cut, per unit area, and so is the sum of the two new faces' energies. The rigid one moves the two sides apart with no atom relaxed, and the traction is its slope with the opening. The cut is the one with the lowest relaxed work that was found in the plane's own cell, and the lowest work also counts any wider cell that was searched. Griffith's toughness is the stress intensity at which a sharp mode-I crack on this plane releases the lowest work, by anisotropic elasticity in plane strain. It is given as a range over the directions of the crack's front. It leaves out lattice trapping and plastic flow, so a ductile metal's real toughness is far higher. The z axis is the plane's normal, so a slab's upper face is (1 0 0).", "method": "r²SCAN in VASP 6.6.1 (a patched build), on 16 atoms that are 16.9 Å thick, in a cell of 2.99 × 2.99 Å, with about 12.5 Å of vacuum once they're apart. The learned potential PET-MAD ranked 2 cuts of the plane's own cell, and searched the lowest for other forms, in 34 relaxations from shakes and bursts of heat. It searched 2 doubled cells and the 2×2 one likewise, for reconstructions and stepped cuts, in 397 more. r²SCAN then relaxed the starts that are listed, and every value and structure here is DFT's. No atom was added or removed, and a reconstruction of a longer period would be missed. Forms in which N or O pairs as in a molecule were left out, where there was any other. Proposed forms in which a layer peels off were left out, since in a metastable crystal they begin another phase. So were clean faces on which the search's heat or hard shakes had put an atom on another element's site, or sunk one metal below another, which takes diffusion. The slab's middle, with 4 of its atoms, was held as in the crystal. The rest was relaxed on 98 k-points, and the energy is on 242 k-points, with Methfessel–Paxton smearing of 0.2 eV and, where its faces differ, a dipole correction. A relaxation had that only if the slab has a gap and its two vacuum levels differ by over 1 eV. The closed cell has the same points in the plane, and its cut was opened by lengthening its third vector, with fewer points along that as it opens, which can move the curve's tail by up to 3% of the work. All values are from plane waves to 600 eV and the PAW datasets Ti_sv_GW and N_GW_new. Stresses were corrected for the basis's Pulay stress. Moments, parallel on each face, were tried on any d elements among the atoms that lose bonds, and then also on any C or N that loses about three or more. A magnetic state is given if it's over 4 meV lower, so where moments are just setting in, a traction can be too high by a few per cent of the peak. PBEsol, RPBE and r²SCAN+rVV10 repeated the key energies, and the traction at r²SCAN's peak, as single points on its structures, strained to their own lattices, but for r²SCAN+rVV10, which is on r²SCAN's. The other functionals had the starting moments of r²SCAN's magnetic states, and tried no others. Bader's charges are from critic2. Neighbours are listed out to 2.58 Å, or to 1.22 times the nearest one's distance if that is more, and gaps are those on the k-mesh. There is no spin–orbit coupling, zero-point motion or temperature.", "known_errors": "The main method missed its check against published measurements, most of them taken from abstracts or at second hand: Griffith's toughness was off by 64% (1.3 MPa√m) at the median of 12 measured planes of metallic crystals, and too low in 9, as plastic flow adds to the real one, and the order was right in 60% of the pairs whose measurements differ by over 30%. The plane of lowest toughness was one that is seen to cleave most readily in 36 of 47 crystals. In a sample of planes, a finer k-mesh or a thicker slab moved the work by under 1%, but by 3% where a face reconstructs deeply. Single points in a second code, our DFT code, on the same structures gave most works within 2%, and all within about 4%. With dispersion a slab still attracts its images: twice the vacuum raised such functionals' works by up to 0.013 J/m², which is 3% of a layered crystal's. A harder search of the wider cells was then added wherever a wider form competes, except in metallic elements, but such a plane may have a still lower one. The traction is that of the cut of the lowest rigid work, and on the learned potential another cut's peak is over 10% lower in 4% of planes.", "rigid_work_of_separation_J_per_m2": {"r2SCAN": 3.6, "PBEsol": 3.66, "RPBE": 2.71, "r2SCAN+rVV10": 4.22}, "relaxed_work_of_separation_J_per_m2": {"r2SCAN": 2.97, "PBEsol": 3.0, "RPBE": 2.06, "r2SCAN+rVV10": 3.6}, "agreement_on_the_lowest_work": "The methods span 1.54 J/m², or 53% of their mean size.", "peak_traction_GPa": {"r2SCAN": 31.9, "PBEsol": 33.4, "RPBE": 26.8, "r2SCAN+rVV10": 33.8}, "agreement_on_the_traction": "The methods span 7 GPa, or 22% of their mean size.", "opening_at_the_peak_r2SCAN_ang": 0.39, "Griffith_toughness_r2SCAN_MPa_sqrt_m": [1.27, 1.27], "stiffness_along_the_normal_r2SCAN_GPa": 629, "cut": {"bonds_broken_in_the_cell": "2 Ti–N of 2.12 Å", "outermost_atoms": "1 Ti + 1 N on both faces", "gap_between_its_atomic_planes_ang": 2.12, "bonds_broken_per_nm2": 22.3, "rigid_work_per_broken_bond_r2SCAN_eV": 1.01}, "perfect_crystal_r2SCAN": {"space_group": "Fm-3m (225)", "conventional_cell_to_which_the_indices_refer": {"a_ang": 4.231}, "atoms": [{"element": "Ti", "neighbours_ang": "6 N at 2.116", "bader_charge_e": 1.83}, {"element": "N", "neighbours_ang": "6 Ti at 2.116", "bader_charge_e": -1.83}]}, "rigid_opening_r2SCAN": {"columns": ["opening_ang", "energy_J_per_m2", "traction_GPa"], "rows": ["0 | 0.0 | -0.11", "0.15 | 0.197 | 23.0", "0.3 | 0.616 | 31.0", "0.39 | 0.901 | 31.9", "0.45 | 1.093 | 31.5", "0.6 | 1.548 | 28.5", "0.8 | 2.074 | 22.5", "1.05 | 2.548 | 15.3", "1.4 | 2.948 | 7.99", "1.9 | 3.217 | 3.45", "2.6 | 3.392 | 1.63", "3.6 | 3.512 | 0.74", "apart | 3.6 | –"]}, "starts_on_the_coarser_mesh_r2SCAN": [{"start": "the rigid cut", "work_J_per_m2": 2.97, "ended": "as the one given"}, {"start": "a shake of the best", "work_J_per_m2": 2.97}], "relaxed_slab_r2SCAN": {"work_function_eV": 2.76, "outermost_atoms_of_either_face": [{"element": "N", "depth_ang": 0.0, "moved_outwards_ang": 0.04, "moved_sideways_ang": 0.0, "neighbours_ang": "4 Ti at 2.122, 1 Ti at 2.176", "bader_charge_e": -1.77}, {"element": "Ti", "depth_ang": 0.17, "moved_outwards_ang": -0.12, "moved_sideways_ang": 0.0, "neighbours_ang": "1 N at 1.986, 4 N at 2.122", "bader_charge_e": 1.84}, {"element": "N", "depth_ang": 2.15, "moved_outwards_ang": 0.01, "moved_sideways_ang": 0.0, "neighbours_ang": "1 Ti at 1.986, 5 Ti at 2.115", "bader_charge_e": -1.83}, {"element": "Ti", "depth_ang": 2.18, "moved_outwards_ang": -0.02, "moved_sideways_ang": 0.0, "neighbours_ang": "5 N at 2.115, 1 N at 2.176", "bader_charge_e": 1.76}], "structure": {"cell_ang": [[2.992, 0.0, 0.0], [0.0, 2.992, 0.0], [0.0, 0.0, 27.3]], "atoms_ang": ["Ti 2.992 2.992 6.373", "N -1.496 1.496 6.206", "Ti 4.488 4.488 8.382", "N 0.000 2.992 8.359", "Ti 5.984 5.984 10.472", "N 1.496 4.488 10.494", "Ti 7.480 7.480 12.597", "N 2.992 5.984 12.597", "Ti 8.976 8.976 14.713", "N 4.488 7.480 14.713", "Ti 10.472 10.472 16.838", "N 5.984 8.976 16.816", "Ti 11.968 11.968 18.928", "N 7.480 10.472 18.951", "Ti 13.464 13.464 20.937", "N 8.976 11.968 21.104"]}}, "run_times": ["r²SCAN relaxation of the crystal, in VASP (2 atoms): 165 s on 16 vCPUs (AMD EPYC).", "a search of cuts and their faces on the learned potential PET-MAD (16 atoms): 96 s on 16 vCPUs (Intel Xeon).", "r²SCAN relaxation of a slab, in VASP (16 atoms): 784 s on 16 vCPUs (AMD EPYC).", "r²SCAN trial of moments, in VASP (16 atoms): 990 s on 16 vCPUs (AMD EPYC).", "r²SCAN relaxation of a slab, from a shake, in VASP (16 atoms): 1,718 s on 16 vCPUs (AMD EPYC).", "r²SCAN single point of the closed cell, in VASP (16 atoms): 387 s on 16 vCPUs (Intel Xeon).", "r²SCAN single point of a slab, in VASP, 2 runs (16 atoms): 475 to 1,280 s each on 16 vCPUs (AMD EPYC, Intel Xeon).", "r²SCAN single point of a partly opened cut, in VASP, 11 runs (16 atoms): 342 to 693 s each on 16 vCPUs (AMD EPYC, Intel Xeon).", "PBEsol relaxation of the crystal, in VASP (2 atoms): 27 s on 16 vCPUs (AMD EPYC).", "PBEsol single point of the closed cell, in VASP (16 atoms): 314 s on 16 vCPUs (AMD EPYC).", "PBEsol single point of a slab, in VASP, 2 runs (16 atoms): 190 to 312 s each on 16 vCPUs (AMD EPYC, Intel Xeon).", "PBEsol single point of a partly opened cut, in VASP (16 atoms): 335 s on 16 vCPUs (AMD EPYC).", "RPBE relaxation of the crystal, in VASP (2 atoms): 20 s on 16 vCPUs (AMD EPYC).", "RPBE single point of the closed cell, in VASP (16 atoms): 247 s on 16 vCPUs (AMD EPYC).", "RPBE single point of a slab, in VASP, 2 runs (16 atoms): 229 to 256 s each on 16 vCPUs (AMD EPYC, Intel Xeon).", "RPBE single point of a partly opened cut, in VASP (16 atoms): 388 s on 16 vCPUs (AMD EPYC).", "r²SCAN+rVV10 single point of the closed cell, in VASP (16 atoms): 259 s on 16 vCPUs (AMD EPYC).", "r²SCAN+rVV10 single point of a slab, in VASP, 2 runs (16 atoms): 415 to 451 s each on 16 vCPUs (AMD EPYC, Intel Xeon).", "r²SCAN+rVV10 single point of a partly opened cut, in VASP (16 atoms): 723 s on 16 vCPUs (AMD EPYC).", "a search of faces in a wider cell on the learned potential PET-MAD, 3 runs (32 to 64 atoms): 249 to 1,034 s each on 16 vCPUs (AMD EPYC).", "r²SCAN phonons and stiffness of the unstrained crystal, in VASP (32 atoms): 1,745 s on 32 vCPUs (AMD EPYC)."]}